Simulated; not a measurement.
{"formula": "CaTiTeO6", "space_group": "P-31c", "property": "band gap", "method": {"name": "HSE06, without phonons or spin–orbit coupling, but for the values that name the coupling", "program": "dft"}, "notes": ["HSE06's band edges were sought on its k-mesh, at points where the ground state's bands lie at or near their edges, and where its own levels pointed to a narrower gap. So a place that symmetry doesn't fix is usually taken from those bands, and is only rough.", "The change that spin–orbit coupling makes to the gap is from HSE06 made self-consistent with it.", "Coordinates of k are in the reciprocal axes of the conventional cell."], "structure": {"cell": {"a": 5.161, "c": 10.01}, "sites": [["Ca", "2b", 0, 0, 0], ["Ti", "2c", "1/3", "2/3", 0.25], ["Te", "2d", "2/3", "1/3", 0.25], ["O", "12i", 0.0062, 0.3759, 0.6434]], "relaxed_in": "r²SCAN", "starting_structure": "a calculated one from the Alexandria database"}, "values": {"band_gap_eV": 4.42, "gap_type": "indirect", "valence_top_at": "near k = (0.43, 0, 0)", "conduction_bottom_at": "Γ", "least_direct_gap_eV": 4.5, "least_direct_gap_at": "Γ", "band_gap_with_spin_orbit_eV": 4.42, "least_direct_gap_with_spin_orbit_eV": 4.49}, "ground_state": {"method": "r²SCAN", "program": "dft", "energy_above_hull_meV_per_atom": 0, "band_gap_eV": 3.18, "band_gap_with_spin_orbit_eV": 3.18, "magnetic_order": "none"}, "notes_on_the_results": {"on_the_method": {"known_error": "In our tests on 35 oxides of early transition metals to which it gave over 4 eV, HSE06's gap was always wider than the measured one, mostly an edge of absorption, by 1.0 eV on average."}}, "run_times": {"this_property": ["HSE06 single point with band energies, 2 runs (18 atoms, 32 k-points): 21 s (bands at 1 k-point) and 26 s (bands at 2 k-points) on 16 vCPUs (AMD EPYC).", "HSE06+SOC single point with band energies (18 atoms, 32 k-points, bands at 1 k-point): 89 s on 32 vCPUs (AMD EPYC).", "Together these used 60 vCPU-minutes."]}}